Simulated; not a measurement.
{"formula": "Cs3PrNd2Te6", "space_group": "C2/m", "property": "electric field gradients and quadrupole couplings", "method": {"name": "r²SCAN+rVV10", "program": "our DFT code", "known_error": "In our tests on 74 crystals, 83 quadrupole couplings of various elements lay typically 10% from the measured ones, and within 25% four times in five, though small ones can be far off."}, "notes": ["The gradients are for atoms at rest. Vzz is the tensor's principal value of largest size. A coupling is the size of eQVzz/h, for the isotope's tabulated quadrupole moment Q (Stone, IAEA, INDC(NDS)-0833, 2021). A site's number counts its element's sites in the structure's order.", "Spin–orbit coupling is left out, which can move the gradients at and beside Te. In our tests it moved some heavy elements' by next to nothing, and Bi's in Bi₂Se₃ by over half.", "Any hyperfine field from the 4f moments of Pr and Nd is left out.", "The remaining notes are on the crystal's structure and ground state.", "Pr and Nd are calculated as trivalent, with their 4f electrons held in the core, so those moments and levels are left out. Their PAW files are pslibrary's, regenerated with an added f projector that was set by agreement with VASP.", "The gap in r²SCAN+rVV10 is typically 20 to 30% too narrow, by our tests.", "With spin–orbit coupling a gap in r²SCAN+rVV10 is usually too narrow, so it needn't be nearer the real one than the gap without.", "The ground state's values with spin–orbit coupling are our DFT code's without it, plus the changes that VASP finds in r²SCAN, since our DFT code can't add it with our PAW files that hold 4f electrons in the core."], "caution": "The crystal's structure or ground state is in some doubt; see the notes after the results.", "structure": {"cell": {"a": 8.027, "b": 13.903, "c": 9.277, "beta": 106.76}, "sites": [["Cs", "2a", 0, 0, 0], ["Cs", "4g", 0, 0.334, 0], ["Pr", "2d", 0, 0.5, 0.5], ["Nd", "4h", 0, 0.1667, 0.5], ["Te", "4i", 0.2307, 0, 0.6975], ["Te", "8j", 0.2335, 0.3324, 0.6978]], "relaxed_in": "r²SCAN+rVV10", "starting_structure": "a calculated one from the Alexandria database"}, "values": {"sites": {"Cs1": {"Vzz_1e21_V_per_m2": -8.81, "asymmetry": 0.01, "Vzz_axis": "at 44° to its shortest bond (to Te)", "isotope": "133Cs", "quadrupole_coupling_size_MHz": 0.731, "highest_NQR_line_MHz": 0.157}, "Cs2": {"Vzz_1e21_V_per_m2": -8.8, "asymmetry": 0.0, "Vzz_axis": "at 45° to its shortest bond (to Te)", "isotope": "133Cs", "quadrupole_coupling_size_MHz": 0.73, "highest_NQR_line_MHz": 0.156}, "Pr": {"Vzz_1e21_V_per_m2": null}, "Nd": {"Vzz_1e21_V_per_m2": null}, "Te1": {"Vzz_1e21_V_per_m2": -0.34, "asymmetry": 0.63}, "Te2": {"Vzz_1e21_V_per_m2": -0.3, "asymmetry": 0.57}}}, "ground_state": {"method": "r²SCAN+rVV10", "program": "our DFT code", "energy_above_hull_meV_per_atom": 0, "magnetic_order_without_4f_moments": "none"}, "notes_on_the_results": {"notes": ["In 10²¹ V/m², Vzz comes out as +1.02 (asymmetry 0.06) at Pr and +0.76 (asymmetry 0.04) at Nd. That isn't given as a value, since the 4f electrons are frozen as a round shell, which leaves out their own gradient.", "The remaining notes are on the crystal's structure and ground state.", "The ground state's band edges weren't searched for again with spin–orbit coupling, so its gap with that may be too wide."]}, "run_times": {"this_property": ["Our DFT code, r²SCAN+rVV10 single point with electric field gradients (12 atoms, 100 k-points): 10 s on 16 vCPUs (AMD EPYC)."]}}